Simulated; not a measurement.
{"title": "A matched pair for the selective deposition of HfO₂: Hf(NMe₂)₄, with Hacac as the inhibitor, on W(110) and on Al₂O₃", "precursor": "Hf(NMe₂)₄ [tetrakis(dimethylamido)hafnium]", "inhibitor": "Hacac [acetylacetone (enol)]", "co-reactant": "H₂O [water]", "series": ["Selective deposition: Hf(NMe₂)₄ [tetrakis(dimethylamido)hafnium], after each inhibitor, on two surfaces. The first is bare W(110), and the second is amorphous Al₂O₃ with 7.2 OH per nm²", "Selective deposition: Hf(NMe₂)₄ [tetrakis(dimethylamido)hafnium], after Hacac [acetylacetone (enol)], on two surfaces. The first is bare W(110), and the second is each member in turn"], "method": "Plane-wave PAW DFT, on periodic slabs. Learned potentials quenched any glass and proposed the poses and paths, and r²SCAN+rVV10 refined the lowest, so it gives the structures, bond lengths and charges. The other functionals' energies are single points on those structures, with hybrids only where the slab has a gap. A lower pose or path may exist, and only a few sorts of first reaction were searched. On a layer those were up to three sorts at what is left of the surface, and one attack on the inhibitor.", "known_errors": "Such calculations failed our test of whether they predict a measured selectivity. A kinetic rule, which we fixed beforehand, turned their energies into a call of growth on one surface, on the other, or with no selectivity. It was right for 22 of 50 published cases (44%), where always saying “no selectivity” is right for 25. Of the 25 selective cases it got 6 and had 3 backwards, and it called 9 of the other 25 selective. Where all the functionals agreed it was right for 19 of 38. On 24 further cases it got 11, as does that same guess. This tests the slabs, the energies and that rule together, and says nothing of any one energy's accuracy. The simpler comparisons of rates that are given here weren't tested themselves, and neither they nor the methods' agreement should be read as a forecast of whether or where a film grows. Each surface is one small, ideal patch, which is taken to stay as it is. A rate is that of the most reactive site that was found, however scarce, so a face with few such sites can seem as reactive as one with many. Steps, grain boundaries, dirt, later reactions, the precursor's decomposition in the gas and the growth of nuclei are left out, so a ratio of first steps' rates isn't a film's selectivity. This method's transition states missed our check against measurements: r²SCAN+rVV10 put 18 of 19, mostly of small molecules on silicon and metals, lower against the gas than experiments do, and was off by 0.38 eV on average (76% of their mean size, or 3.7 decades in a rate at 250 °C), and rev-vdW-DF2 by 0.30 eV (59%). A second check judged r²SCAN+rVV10's mean errors by pass marks that we fixed beforehand. Its measurements are mostly of small molecules, and its desorptions mostly of weakly bound ones, near 200 K. The 55 free-energy barriers to desorption from metals were 22% off, mostly too high, which passes, but is no better than guessing one value for all (rev-vdW-DF2 was 30% off, mostly too low, and misses). Without Au and Ag r²SCAN+rVV10's error is 32%, which would miss. The 31 on bare oxides and graphite were 18% off, which passes (rev-vdW-DF2 was 29% off, and misses). The 20 prefactors of desorption were 1.5 decades off, mostly too high, which only just passes, but is no better than guessing one value for all. The 16 free-energy barriers to a first reaction on metals were 26% off, mostly too low, which misses (rev-vdW-DF2 was 26% off, mostly too low, and misses). The 14 free-energy barriers to a layer's decomposition on metals were 51% off, mostly too high, which misses, and is no better than guessing one value for all (rev-vdW-DF2 was 50% off, and misses). The worst was four times too high, in a perfect layer that left its fragments no free site, and 3 more layers gave no value. The 10 chances that a precursor reacts at a collision were 4.2 decades off, too high in 8, which misses, and is no better than guessing one value for all (rev-vdW-DF2 was 4.0 decades off, too high in 8, and misses). About half of those references are our estimates from the dose that saturates a face, whereas the calculation is for its best site. The 12 chances that H₂ or CH₄ reacts at a collision with a metal were 1.6 decades off, too high in 12, which passes (rev-vdW-DF2 was 1.0 decades off, too high in 10, and passes). The 43 full layers' densities were 27% off, which misses. On metals the outcome was right for 42 of 43 molecules that react on heating, and 18 of 27 that leave whole, which misses. Another 5 of its slowest cases hadn't ended. No rate was checked for a precursor of Mo, Ru or Hf, on a native oxide, or for any precursor on a layer. The Al₂O₃ slab isn't in its lowest form. The values here count from the slab as it was prepared, unless they say otherwise.", "definitions": "Energies are electronic ones, in eV, with no zero-point term. A binding energy, a top and a reaction energy count from the surface and the molecule apart, and are negative where they lie lower. A reaction's top is its highest saddle, or what stands in for one, and its products may lie higher still. Its barrier is that top above the whole molecule's bound state, as it's given. No barrier was searched between that state and the gas or a path's start, so the desorption barrier is taken as the binding's size. A reaction's values are those of the site where its path was followed, and its product may lie lower at another. A table of the fastest reaction's rates takes each method's own fastest at each temperature. But on a layer each reaction's way in from the gas was followed too, and gives the top where it's the harder step. A layer's loss counts from the intact layer, with any co-reactant apart. It's that of one of the better-held molecules, so a weaker one may go sooner, and the last ones later. A method that has no value for it is given r²SCAN+rVV10's in the fates. Those and the uptakes are a freshly dosed layer's, before any co-reactant. A star marks what is bound to the surface, and ·H a molecule or ligand that has taken up a hydrogen.", "rates": {"about": "Rates are by transition-state theory, from each named method's energies on r²SCAN+rVV10's structures, with a value for each temperature. The spread is the range of the methods' logarithms. rev-vdW-DF2 and optB88-vdW are close kin, so their agreement shows little. Gases are ideal, with their translation, rigid rotation, symmetry number and spin. Calculated vibrations are r²SCAN+rVV10's harmonic ones, of the whole molecule and of the surface's light atoms that it engages. A small imaginary one counts as real, and any under 50 cm⁻¹ is raised to that. Estimated vibrations come from a rule of ours, which turns a gas's rigid motions into soft vibrations and is fitted to calculated ones, so their prefactors are only typical ones. On 919 calculated states, most of them outside that fit, it misses the free energy's thermal part by 12% on average (about 13-fold in a rate at 280 °C), and by far more with bulky ligands, so it's shifted to match a like calculated state where there is one. For a bulky precursor that is bonded or reacting on an insulator's layer, that shift instead comes from fits of ours to how tightly its structure is held, made on about 4,000 calculated states. With each face left out in turn, they miss those states' thermal part by 5% on average (about threefold in a rate at 250 °C). They're less sure in the most crowded states, and at a top that is no saddle. On a conductor's layer the same fits are used, and are less sure, since they were made on insulators. They're corrected there by half of their mean miss on the clean face, for that precursor or else for others. Every site is taken to cover 0.2 nm², to match the calculated one, to ignore its neighbours and to trap each molecule that strikes it while it's empty. Desorption follows from that by detailed balance. “At once” marks a constant over kT/h, about 10¹³ s⁻¹, where this theory fails and no spread is given. A reaction's rate is how fast an unreacted site is converted for good, if that were its only reaction. A product can fall back until its by-product leaves, or until a further step uses it up, which is assumed to take a second. Only the time that a site spends unreacted is counted, so a rate can exceed that step's. A layer's group that leaves as a molecule counts as lost only once it's in the gas. An H atom that splits off an arriving molecule on a metal is assumed not to return. The rate includes the wait for a molecule, so it can't exceed the collisions, and methods that all reach that limit may still differ on the barrier. Tunnelling, other conformers and a weakly bound molecule's free gliding are left out, so the spread isn't the whole error. These are single steps on an ideal face, and not rates of growth.", "celsius": [150, 250, 350], "pressures_Pa": {"precursor": 10, "inhibitor": 100, "co-reactant": 100}}, "surfaces": {"W(110)": {"is": "bare W(110)", "work_function_eV": {"r²SCAN+rVV10": 4.99}}, "Al₂O₃": {"is": "amorphous Al₂O₃ with 7.2 OH per nm²", "note": "This is one patch of 1.1 nm² of one glass, whose sites differ from each other and from other patches'.", "slab's_band_edges_from_the_vacuum_eV": {"r²SCAN+rVV10": {"highest_filled": -6.72, "lowest_empty": -2.14}, "HSE06-D3(BJ)": {"highest_filled": -7.6, "lowest_empty": -1.92}}}}, "precursor_on_the_clean_surfaces": {"W(110)": {"cell": "1.13 nm², 64 atoms before the gas, 3×3 k-points and 510 eV", "whole_molecule": {"held_by": "3 bonds between its Hf and the face's W and 3 bonds between its N and the face's W", "shortest_distances_Å": {"its Hf to the face's W": 2.97, "its N to the face's W": 2.3}, "its_most_stretched_bond": "Hf–N, by 7%", "bader_charge_of_the_bound_molecule_e": -0.37, "binding_energy_eV": {"r²SCAN+rVV10": -4.02, "rev-vdW-DF2": -3.41, "optB88-vdW": -3.36, "spread": "0.66 eV (16%)"}, "vibrations": "calculated", "desorption": {"log10_prefactor_per_second_at_250_C": 23.8, "log10_rate_constant_per_second": {"r²SCAN+rVV10": [-23.7, -14.6, -8.5], "rev-vdW-DF2": [-16.6, -8.8, -3.6], "optB88-vdW": [-15.9, -8.3, -3.2], "spread": [7.8, 6.3, 5.3]}}}, "fastest_reaction_by_r²SCAN+rVV10_at_250_C": {"equation": "Hf(NMe₂)₄ → C₈H₂₃HfN₄* + H*, by C–H scission", "sort": "scission of one of its C–H bonds", "lengths_at_its_top_Å": {"C–H, parting": 1.48}, "bader_charge_of_the_gas's_atoms_at_its_end_e": -1.24, "reaction_energy_eV": {"r²SCAN+rVV10": -4.89, "rev-vdW-DF2": -4.13, "optB88-vdW": -3.96, "spread": "0.93 eV (19%)"}, "vibrations": "calculated", "log10_prefactor_per_second_at_250_C": 13.2}, "other_reactions": [{"equation": "Hf(NMe₂)₄ → Hf(NMe₂)₃* + NMe₂*", "doubts": ["Some of these results are doubtful; see the notes after them."], "r²SCAN+rVV10": {"reaction_energy_eV": -4.24}, "notes_on_the_results": {"doubts": ["At 250 °C its product mostly falls back.", "One of its bonds parts where no saddle was located, so its saddle is that of another stage."]}}]}, "Al₂O₃": "It isn't given here."}, "inhibitor_on_the_clean_surfaces": {"W(110)": {"cell": "1.13 nm², 64 atoms before the gas, 3×3 k-points and 540 eV", "whole_molecule": {"held_by": "2 bonds between its O and the face's W and 6 bonds between its C and the face's W", "shortest_distances_Å": {"its O to the face's W": 2.01, "its C to the face's W": 2.2}, "its_most_stretched_bond": "C–O, by 11%", "bader_charge_of_the_bound_molecule_e": -1.36, "binding_energy_eV": {"r²SCAN+rVV10": -3.12, "rev-vdW-DF2": -2.61, "optB88-vdW": -2.42, "spread": "0.70 eV (22%)"}, "vibrations": "calculated", "desorption": {"log10_prefactor_per_second_at_250_C": 20.7, "log10_rate_constant_per_second": {"r²SCAN+rVV10": [-16.9, -9.7], "rev-vdW-DF2": [-10.7, -4.7, -0.6], "optB88-vdW": [-8.5, -2.9, 0.9]}}}, "fastest_reaction_by_r²SCAN+rVV10_at_250_C": {"equation": "Hacac → C₅H₇O₂* + H*, by C–H scission", "doubts": ["Some of these results are doubtful; see the notes after them."], "sort": "scission of one of its C–H bonds", "lengths_at_its_top_Å": {"C–H, parting": 1.46}, "bader_charge_of_the_gas's_atoms_at_its_end_e": -1.91, "vibrations": "calculated", "log10_prefactor_per_second_at_250_C": 13.2, "notes_on_the_results": {"doubts": ["Its reaction energy is that of a lower form of the product, to which no way was calculated."]}}, "other_reactions": [{"equation": "Hacac → acac* + H*, by O–H scission"}]}, "Al₂O₃": {"cell": "1.11 nm², 111 atoms before the gas, 1×1 k-points and 540 eV", "whole_molecule": {"held_by": "1 bond between its O and the face's Al and 1 hydrogen bond between its O and the face's H", "shortest_distances_Å": {"its O to the face's Al": 1.96, "its O to the face's H": 1.96}, "bader_charge_of_the_bound_molecule_e": -0.01, "binding_energy_eV": {"r²SCAN+rVV10": -1.44, "rev-vdW-DF2": -1.28, "optB88-vdW": -1.52, "HSE06-D3(BJ)": -1.39, "ωB97M-V": -1.5, "spread": "0.24 eV (17%)"}, "vibrations": "calculated", "desorption": {"log10_prefactor_per_second_at_250_C": 18.9, "log10_rate_constant_per_second": {"r²SCAN+rVV10": [3.1, 6.1, 8.2], "rev-vdW-DF2": [5.0, 7.7, 9.5], "optB88-vdW": [2.1, 5.3, 7.5], "HSE06-D3(BJ)": [3.7, 6.6, 8.5], "ωB97M-V": [2.4, 5.6, 7.7], "spread": [2.9, 2.4, 2.0]}}}, "fastest_reaction_by_r²SCAN+rVV10_at_250_C": {"equation": "OH* + Hacac → acac* + H₂O", "sort": "condensation of its O–H with the face's O–H group", "lengths_at_its_top_Å": {"O–H, parting": 1.65, "H–O, forming": 0.99, "Al–O, forming": 2.44}, "reaction_energy_with_the_by_product_in_the_gas_eV": {"r²SCAN+rVV10": -0.27, "rev-vdW-DF2": -0.13, "optB88-vdW": -0.3, "HSE06-D3(BJ)": -0.29, "ωB97M-V": -0.36, "spread": "0.23 eV (85%)"}, "the_same_with_the_product_settled_to_a_lower_form_which_the_rates_do_not_use_eV": {"r²SCAN+rVV10": -0.67, "rev-vdW-DF2": -0.56, "optB88-vdW": -0.74, "HSE06-D3(BJ)": -0.71, "ωB97M-V": -0.78, "spread": "0.22 eV (33%)"}, "desorption_barrier_of_the_by_product_eV": {"r²SCAN+rVV10": 0.91, "rev-vdW-DF2": 0.77, "optB88-vdW": 0.84, "HSE06-D3(BJ)": 0.76, "ωB97M-V": 0.88, "spread": "0.15 eV (16%)"}, "vibrations": "calculated", "log10_prefactor_per_second_at_250_C": 13.1}, "other_reactions": [{"equation": "Hacac → acac* + H*, by O–H scission", "doubts": ["Some of these results are doubtful; see the notes after them."], "notes_on_the_results": {"doubts": ["At 250 °C its product mostly falls back.", "Another proposed path, which might be lower, came to nothing in DFT.", "Its reaction energy is that of a lower form of the product, to which no way was calculated."]}}]}}, "inhibitor_layers": {"W(110)": {"form": "a layer of C₅H₇O₂ from Hacac, held by C–W and O–W bonds (Hacac → C₅H₇O₂* + ½ H₂)", "molecules_in_the_cell": 4, "molecules_per_nm2": 2.7, "height_Å": 4.1, "bonds_to_the_face": {"C–W": {"for_each_molecule": 4.0, "mean_Å": 2.34}, "O–W": {"for_each_molecule": 4.5, "mean_Å": 2.16}}, "share_of_the_face_hidden_from_above": 0.91, "widest_opening_from_above_Å": 1.3, "energy_of_adding_the_first_eV": {"r²SCAN+rVV10": -3.42, "rev-vdW-DF2": -3.03, "optB88-vdW": -3.04, "spread": "0.39 eV (11%)"}, "loss_by_H₂O": {"equation": "C₅H₇O₂* + H₂O → Hacac + OH*", "doubts": ["Some of these results are doubtful; see the notes after them."], "note": "In r²SCAN+rVV10 its top is crossed far faster than this, and the rate is set by the escape of what leaves.", "reaction_energy_with_the_by_product_adsorbed_eV": {"r²SCAN+rVV10": 0.06, "rev-vdW-DF2": 0.15, "optB88-vdW": 0.13, "spread": "0.09 eV"}, "reaction_energy_with_the_by_product_in_the_gas_eV": {"r²SCAN+rVV10": 2.45, "rev-vdW-DF2": 2.14, "optB88-vdW": 2.11, "spread": "0.34 eV (14%)"}, "the_same_with_the_product_settled_to_a_lower_form_which_the_rates_do_not_use_eV": {"r²SCAN+rVV10": 1.88, "rev-vdW-DF2": 1.63, "optB88-vdW": 1.62, "spread": "0.26 eV (14%)"}, "vibrations": "calculated", "notes_on_the_results": {"doubts": ["The layer is crowded, in that its weakest molecule gains 0.5 eV less than a lone one in r²SCAN+rVV10. Any one molecule's loss can relieve that, so a fast loss may only thin the layer."]}}}, "Al₂O₃": {"form": "a layer of C₅H₇O₂ from Hacac, held by O–Al bonds, in place of some of the face's OH (Hacac + OH* → C₅H₇O₂* + H₂O)", "molecules_in_the_cell": 4, "molecules_per_nm2": 3.6, "height_Å": 4.0, "bonds_to_the_face": {"O–Al": {"for_each_molecule": 2.0, "mean_Å": 1.92}}, "hydrogen_bonds": {"the face's O–H to its O": {"for_each_molecule": 0.5, "mean_Å": 2.01}}, "share_of_the_face_hidden_from_above": 0.92, "widest_opening_from_above_Å": 2.2, "widest_opening_with_one_missing_Å": 2.4, "face's_protons_left_in_the_cell": {"O–H": 4}, "energy_of_adding_the_first_eV": {"r²SCAN+rVV10": -0.67, "rev-vdW-DF2": -0.56, "optB88-vdW": -0.74, "HSE06-D3(BJ)": -0.71, "ωB97M-V": -0.78, "spread": "0.22 eV (33%)"}, "loss_by_heat": {"equation": "C₅H₇O₂* + H* → Hacac", "doubts": ["Some of these results are doubtful; see the notes after them."], "reaction_energy_with_the_by_product_in_the_gas_eV": {"r²SCAN+rVV10": 1.17, "rev-vdW-DF2": 1.03, "optB88-vdW": 1.34, "HSE06-D3(BJ)": 0.94, "ωB97M-V": 1.32, "spread": "0.40 eV (34%)"}, "vibrations": "calculated", "log10_rate_per_molecule_per_second": {"r²SCAN+rVV10": [1.0, 3.4, 5.0], "rev-vdW-DF2": [0.4, 2.9, 4.6], "optB88-vdW": [0.4, 2.8, 4.5], "HSE06-D3(BJ)": [1.9, 4.0, 5.5], "ωB97M-V": [0.4, 2.9, 4.5], "spread": [1.5, 1.2, 1.0]}, "notes_on_the_results": {"doubts": ["The layer is crowded, in that its weakest molecule gains 0.7 eV less than a lone one in r²SCAN+rVV10. Any one molecule's loss can relieve that, so a fast loss may only thin the layer."]}}, "loss_by_H₂O": {"equation": "C₅H₇O₂* + H₂O → Hacac + OH*", "doubts": ["Some of these results are doubtful; see the notes after them."], "reaction_energy_with_the_by_product_in_the_gas_eV": {"r²SCAN+rVV10": 0.29, "rev-vdW-DF2": 0.14, "optB88-vdW": 0.41, "HSE06-D3(BJ)": 0.15, "ωB97M-V": 0.52, "spread": "0.38 eV (131%)"}, "vibrations": "calculated", "notes_on_the_results": {"doubts": ["The layer is crowded, in that its weakest molecule gains 0.7 eV less than a lone one in r²SCAN+rVV10. Any one molecule's loss can relieve that, so a fast loss may only thin the layer."]}}}}, "precursor_on_a_full_layer": {"W(110)": {"cell": "1.48 nm², with 140 atoms in the slab and its layer, 2×2 k-points and a cutoff of 540 eV", "whole_molecule": {"held_by": "no bond or hydrogen bond, going by distances", "shortest_distances_Å": {"its Hf to an inhibitor's H": 3.19}, "height_of_its_Hf_above_the_undisturbed_layer's_highest_heavy_atom_Å": 3.6, "bader_charge_of_the_bound_molecule_e": 0.02, "binding_energy_eV": {"r²SCAN+rVV10": -0.78, "rev-vdW-DF2": -0.64, "optB88-vdW": -0.93, "spread": "0.29 eV (37%)"}, "vibrations": "estimated", "desorption": {"log10_prefactor_per_second_at_250_C": 19.1, "log10_rate_constant_per_second": {"r²SCAN+rVV10": [11.1, 12.6, "at once"], "rev-vdW-DF2": [12.8, "at once", "at once"], "optB88-vdW": [9.3, 11.2, 12.5], "spread": [3.5, null, null]}}}, "fastest_reaction_by_r²SCAN+rVV10_at_250_C": {"equation": "Hf(NMe₂)₄ → C₈H₂₃HfN₄* + H*, by C–H scission", "doubts": ["Some of these results are doubtful; see the notes after them."], "sort": "scission of one of its C–H bonds", "lengths_at_its_top_Å": {"C–H, parting": 1.71}, "reaction_energy_eV": {"r²SCAN+rVV10": 0.07, "rev-vdW-DF2": 0.27, "optB88-vdW": 0.01, "spread": "0.26 eV"}, "vibrations": "estimated", "log10_prefactor_per_second_at_250_C": 10.7, "notes_on_the_results": {"doubts": ["By r²SCAN+rVV10 at 250 °C its H could return within a second, so its rate holds only if that H is carried off.", "Its saddle wasn't followed down to the reactants and the products.", "Its product has a HfC₈H₂₃N₄ with no bond to the face or the layer. Whether that would stay wasn't calculated."]}}, "other_reactions": [{"equation": "Hf(NMe₂)₄ → Hf(NMe₂)₃* + NMe₂*", "doubts": ["Some of these results are doubtful; see the notes after them."], "r²SCAN+rVV10": {"reaction_energy_eV": -0.08}, "notes_on_the_results": {"doubts": ["Its saddle wasn't followed down to the reactants and the products.", "The search moved inhibitors by up to 1.8 Å across the face, and the energies include that. No barrier to those moves was calculated, so the layer may block more than this shows."]}}]}, "Al₂O₃": {"note": "These take the layer as given, though r²SCAN+rVV10 doesn't show it to stay at 150 or 250 or 350 °C.", "cell": "1.11 nm², with 159 atoms in the slab and its layer, 1×1 k-points and a cutoff of 540 eV", "doubts": ["Some of these results are doubtful; see the notes after them."], "whole_molecule": {"held_by": "bonding of its Hf to an inhibitor's O", "shortest_distances_Å": {"its Hf to an inhibitor's O": 2.3}, "height_of_its_Hf_above_the_undisturbed_layer's_highest_heavy_atom_Å": 1.6, "bader_charge_of_the_bound_molecule_e": 0.01, "binding_energy_eV": {"r²SCAN+rVV10": -0.73, "rev-vdW-DF2": -0.57, "optB88-vdW": -0.94, "HSE06-D3(BJ)": -0.74, "ωB97M-V": -0.86, "spread": "0.37 eV (51%)"}, "vibrations": "estimated", "desorption": {"log10_rate_constant_per_second": {"r²SCAN+rVV10": ["at once", "at once", "at once"], "rev-vdW-DF2": ["at once", "at once", "at once"], "optB88-vdW": [11.6, "at once", "at once"], "HSE06-D3(BJ)": ["at once", "at once", "at once"], "ωB97M-V": [12.6, "at once", "at once"]}}}, "notes_on_the_results": {"doubts": ["Other bonds changed too, or an inhibitor was pushed up, and the energies include that."]}}}, "precursor_on_a_layer_with_one_molecule_missing": {"W(110)": {"cell": "1.48 nm², with 126 atoms in the slab and its layer, 2×2 k-points and a cutoff of 540 eV", "not_searched": ["No further reaction was searched, since in the learned potential the precursor reacts freely with the face itself."], "whole_molecule": {"held_by": "no bond or hydrogen bond, going by distances", "shortest_distances_Å": {"its H to the face's W": 2.52}, "height_of_its_Hf_above_the_undisturbed_layer's_highest_heavy_atom_Å": 2.5, "bader_charge_of_the_bound_molecule_e": 0.0, "binding_energy_eV": {"r²SCAN+rVV10": -0.92, "rev-vdW-DF2": -0.73, "optB88-vdW": -0.99, "spread": "0.26 eV (28%)"}, "vibrations": "estimated", "desorption": {"log10_prefactor_per_second_at_250_C": 19.1, "log10_rate_constant_per_second": {"r²SCAN+rVV10": [9.5, 11.3, 12.6], "rev-vdW-DF2": [11.8, "at once", "at once"], "optB88-vdW": [8.6, 10.6, 12.0], "spread": [3.2, null, null]}}}, "fastest_reaction_by_r²SCAN+rVV10_at_250_C": {"equation": "Hf(NMe₂)₄ → C₈H₂₃HfN₄* + H*, by C–H scission", "doubts": ["Some of these results are doubtful; see the notes after them."], "sort": "scission of one of its C–H bonds", "lengths_at_its_top_Å": {"C–H, parting": 1.57}, "reaction_energy_eV": {"r²SCAN+rVV10": -1.48, "rev-vdW-DF2": -1.13, "optB88-vdW": -1.3, "spread": "0.35 eV (24%)"}, "vibrations": "estimated", "log10_prefactor_per_second_at_250_C": 12.1, "notes_on_the_results": {"doubts": ["By r²SCAN+rVV10 at 250 °C its H could return within a second, so its rate holds only if that H is carried off."]}}}, "Al₂O₃": {"note": "These take the layer as given, though r²SCAN+rVV10 doesn't show it to stay at 150 or 250 or 350 °C.", "cell": "1.11 nm², with 147 atoms in the slab and its layer, 1×1 k-points and a cutoff of 540 eV", "whole_molecule": {"held_by": "no bond or hydrogen bond, going by distances", "shortest_distances_Å": {"its H to an inhibitor's H": 2.0}, "height_of_its_Hf_above_the_undisturbed_layer's_highest_heavy_atom_Å": 0.9, "bader_charge_of_the_bound_molecule_e": 0.02, "binding_energy_eV": {"r²SCAN+rVV10": -0.8, "rev-vdW-DF2": -0.61, "optB88-vdW": -1.07, "HSE06-D3(BJ)": -0.78, "ωB97M-V": -0.97, "spread": "0.46 eV (58%)"}, "vibrations": "estimated", "desorption": {"log10_prefactor_per_second_at_250_C": 19.1, "log10_rate_constant_per_second": {"r²SCAN+rVV10": [10.9, 12.4, "at once"], "rev-vdW-DF2": ["at once", "at once", "at once"], "optB88-vdW": [7.6, 9.9, 11.3], "HSE06-D3(BJ)": [11.1, 12.6, "at once"], "ωB97M-V": [8.9, 10.9, 12.2]}}}, "other_reactions": [{"equation": "[C₅H₇O₂]* + Hf(NMe₂)₄ → NMe₂* + [C₅H₇O₂]Hf(NMe₂)₃*, where the inhibitor's group is in square brackets", "doubts": ["Some of these results are doubtful; see the notes after them."], "r²SCAN+rVV10": {"reaction_energy_eV": 0.44}, "notes_on_the_results": {"doubts": ["Its saddle wasn't followed down to the reactants and the products.", "Other bonds changed too, or an inhibitor was pushed up, and the energies include that."]}}]}}, "comparison": {"about": "These are calculated steps on ideal slabs, and no forecast of whether or where a film grows, even where the methods agree. A rule that we built on such steps called 22 of 50 published cases of selective deposition rightly (44%), where always saying “no selectivity” gets 25. What follows comes from the same states as the rates above. The precursor's uptake is how often an empty site gains it for at least a second. Where the bound molecule stays that long, every collision is assumed to count, less any that a calculated saddle before that state turns back. Otherwise it's the collisions times the chance of its likeliest reaction that leaves its central atom there. It has a range where a product can fall back or carry that atom off, or where the whole molecule, if it ignored its neighbours, would fill most sites but leaves within a second, as the further step that uses that state up takes a second or no time. Where r²SCAN+rVV10 has a by-product leave within that second, its calculated exit is the further step, and gives no range. By our own criterion the inhibitor stays where a lone molecule takes the layer's form within 100 s at 100 Pa, and then can't return to the gas within a second. A form that loses an H to a metal, or an acidic one to a bare metallic nitride's N or a metal's adsorbed O (whose hop to the metal is assumed), stays instead unless it's over 0.2 eV uphill in free energy, with that H adsorbed or gone as H₂ at 0.1 Pa, and always where we lack the H's energy. The layer is then taken to be complete, unless heat removes one of its molecules, or takes one over the top of a scission on a metal (other than a β hydrogen's), within a second, which may only thin it, and the precursor then has no rate. Nor has it where a form that wouldn't last crosses such a top, or loses one of two fragments other than H, sooner than it returns to the gas. Otherwise, where no form stays the surface is taken to be clean, though a few molecules may still break there, and where only another form does, whose layer wasn't calculated, the precursor has no rate. A layer is full by our own cut-off on what a further molecule gains, and a missing molecule's site is as it was before the inhibitor came. Further bonds, cross-links and reactions of a molecule's leftover ligands are left out, and only a few sorts of loss were searched. A form that has given off a by-product is assumed not to return, though on a hydroxylated oxide it might, by taking a neighbouring OH's proton.", "the_inhibitor's_fate": {"W(110)": {"note": "These leave out its decomposition, which has no calculated rate.", "r²SCAN+rVV10": ["stays unless it decomposes", "stays unless it decomposes", "stays unless it decomposes"], "rev-vdW-DF2": ["stays unless it decomposes", "stays unless it decomposes", "stays unless it decomposes"], "optB88-vdW": ["stays unless it decomposes", "stays unless it decomposes", "stays unless it decomposes"]}, "Al₂O₃": {"r²SCAN+rVV10": ["thins or decomposes", "thins or decomposes", "thins or decomposes"], "rev-vdW-DF2": ["thins or decomposes", "thins or decomposes", "thins or decomposes"], "optB88-vdW": ["thins or decomposes", "thins or decomposes", "thins or decomposes"], "HSE06-D3(BJ)": ["thins or decomposes", "thins or decomposes", "thins or decomposes"], "ωB97M-V": ["thins or decomposes", "thins or decomposes", "thins or decomposes"]}}, "at_250_C": {"the inhibitor": "By r²SCAN+rVV10, on W(110) the inhibitor stays unless it decomposes, and on Al₂O₃ it thins or decomposes. On W(110) the layer's form comes from scission of its O–H bond, but a lone molecule mostly reacts by scission of one of its C–H bonds, from which no way to that form was calculated. On W(110) no rate is given for the layer's loss by heat. On Al₂O₃ heat removes a better-held molecule of the layer in about 10^-3 s (C₅H₇O₂* + H* → Hacac, +1.2 eV), which may only thin it, as it's crowded. What that leaves can differ from the calculated gap. On Al₂O₃ H₂O removes a better-held molecule of the layer in about 10^2 s (C₅H₇O₂* + H₂O → Hacac + OH*, +0.3 eV), which may only thin it, as it's crowded. What that leaves can differ from the calculated gap."}}, "run_times": {"about": "Measured hours of all the calculations that this pair draws on, most of which other records share. A card is a GPU.", "programs": ["dft", "dft", "PET-MAD-S 1.6.0", "simple-dftd3 1.7"], "r²SCAN+rVV10": {"core_hours": 1036.41}, "rev-vdW-DF2": {"core_hours": 127.26}, "optB88-vdW": {"core_hours": 130.33}, "HSE06-D3(BJ)": {"core_hours": 9.57, "card_hours": 0.17}, "ωB97M-V": {"core_hours": 38.44, "card_hours": 0.27}, "searches, and other runs": {"core_hours": 701.98, "card_hours": 0.25}}}